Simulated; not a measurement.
{"property": "adsorption energy beyond DFT", "adsorbate": "H", "adsorbate_name": "hydrogen atom", "adsorbate_formula": "H", "surface": "bare Cu(100)", "series": ["Adsorption of single atoms on bare Cu(100), changing the element", "Adsorption of H on bare Cu, changing the face"], "definition": "The energy of the slab with one adsorbate, less those of the relaxed clean slab and the free adsorbate, so that a negative one means binding. It has no zero-point, thermal or spin–orbit term.", "slab": "The slab was cut from the bulk crystal, with 4 atomic layers. The lowest 2 are held at the bulk's places. Its cell has 64 Cu, and one adsorbate on one side, which is 0.99 per nm².", "structures": "A value beyond DFT is from single points on r²SCAN+rVV10's lattice and structures, and not at its own minimum. The structure with the adsorbate is the lowest found in which it stays whole, from poses that learned potentials proposed. It is bonded to 4 Cu of the surface.", "methods": {"RPA": "Exact exchange and the RPA's correlation on PBEsol's orbitals, with PAW, cutoffs of 570 eV for the orbitals and 200 eV for the response, and the DFT code's own corrections for that cutoff and for the mesh. It takes the whole slab, without spin, in a cell 18 Å high, with a shifted 2×2 mesh, and the free adsorbate in a box, spin-polarised, with 1 unpaired electron. The slab has Fermi–Dirac smearing of 0.1 eV.", "the functionals": "Plane-wave PAW DFT, with a dipole correction and Gaussian smearing of 0.2 eV, extrapolated to none. r²SCAN+rVV10 relaxed the slabs at a cutoff of 570 eV with a shifted 2×2 mesh, and their energies are single points with a shifted 4×4 mesh. rev-vdW-DF2, vdW-DF2 and RPBE each relaxed the lowest structure and its references again, with no search of its own (so a looser form may be lower in it) and with the slab scaled to its own lattice, at 510 eV (570 for vdW-DF2). The free adsorbate is in a box, at Γ with 0.01 eV of smearing. The DFT code's cutoffs are the middle of a smooth edge, and its single points have its search for lower electronic states. The slab's runs have no spin, and that with the adsorbate was tested for a magnetic state."}, "known_errors": {"beyond DFT": "Against 14 measured energies of H, O, I, CH₃, CO and NO on late transition metals, RPA erred by 0.12 eV (6%) on average, which met our marks; r²SCAN+rVV10 erred by 0.54 eV (27%) in the same cases. In tests of convergence alone, a finer mesh or a higher response cutoff moved the RPA by 0.01 eV (1%) on average.", "the functionals": "Against 21 measured energies of atoms, CH₃, CO and NO on late transition metals, most at a higher coverage than ours, r²SCAN+rVV10 failed our check. It missed them by 0.55 eV on average (23% of their mean), always binding too strongly, and changes between like cases by 0.14 eV (38%). The other methods' errors in the energies were 20% in rev-vdW-DF2, 8% in vdW-DF2 and 8% in RPBE. For CO and NO alone r²SCAN+rVV10's error was 51%, and it put CO on another site on 4 of 5 metals where it is measured on top. Against the RPA on its own structures, on Cu, Ru, Mo and TiN, r²SCAN+rVV10 bound molecules more strongly by 0.42 eV on average (44%, in 38 cases), and atoms and radicals by 0.45 eV (12%, in 17). rev-vdW-DF2 did so by 21% and 13%. In 70 random cases, two searches that were at least as thorough as this one differed by over 0.05 eV in five (by up to 1.2 eV, or about 50%), and in a sixth only one of them found a minimum with the molecule whole. So a lower structure is missed in a few per cent or more. In 25 cases, 1.3 to 2 times the area moved the energy by 0.02 eV on average (1%), and 0.19 at most. On ten metallic faces two more held layers moved CO's and O's energies by 0.06 eV on average (2%), and by 0.13 at most."}, "adsorption_energy_eV": {"RPA": -2.44, "r²SCAN+rVV10": -2.65, "rev-vdW-DF2": -2.56, "vdW-DF2": -2.18, "RPBE": -2.28}, "agreement": "All the methods agree on the sign.", "structure": {"about": "In Å, from the slab's nearest atom, with z along the outward normal.", "cell_ang": [[10.07, 0.0, 0.0], [0.0, 10.07, 0.0], [0.0, 0.0, 22.0]], "adsorbate": ["H -1.24 -1.24 0.63"], "nearest_atoms_of_the_slab": ["Cu 0.00 0.00 0.00", "Cu 0.00 -2.48 0.00", "Cu -2.48 0.00 0.00", "Cu -2.48 -2.48 0.00", "Cu -1.24 -1.24 -1.82", "Cu -1.24 1.28 -1.77", "Cu 1.28 -1.24 -1.77", "Cu -3.76 -1.24 -1.77", "Cu -1.24 -3.76 -1.77", "Cu 0.02 2.53 -0.03"]}, "run_times": ["the RPA on PBEsol's orbitals, in the DFT code, 2 runs (64 to 65 atoms): 101 to 112 s each on one H100.", "the RPA on PBEsol's orbitals, for the free adsorbate, in the DFT code (1 atoms): 11 s on one H100."]}